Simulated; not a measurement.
{"formula": "NaTa3O8", "space_group": "Ibam", "property": "point defect", "of": {"defect": "N on O's site", "site": ["O", "16k", 0.1947, 0.358, 0.2968]}, "method": {"name": "r²SCAN supercell at one k-point, searched from several starting structures in PBEsol, corrected for its size, and set against HSE06's band edges", "program": "VASP 6.6.1, with our DFT code for the band edges and the permittivity, and pydefect 0.10.1 for the correction", "known_error": "Twenty-four acceptors' levels were 0.26 eV from measured ones on average, and mostly too deep; formation energies were 0.5 eV off for Schottky and Frenkel pairs, nearly all in halides, and a like calculation of neutral oxygen vacancies was 0.8 eV off."}, "notes": ["No charge more positive than +3 was calculated, though it may reach one, so a level may be missing, and the formation energy too high. Only the nearest neighbours are listed, so longer bonds may be left out. In such a compound of Ta, HSE06's gap may be too wide as well as too narrow, and the levels' depths err with it. The edges' error also passes into the formation energies of charged states, and of those with a shallow or localised carrier.", "The remaining notes are on the crystal's structure and ground state.", "A real form can lie above another if it is made at high pressure or temperature. DFT can also misrank two forms, as r²SCAN puts rutile above anatase, and hcp Co above bcc.", "In a wide-gap oxide of Ti, V, Nb, Ta, Mo or W, the gap in r²SCAN is typically 0 to 15% below the measured edge of absorption, by our tests."], "caution": "The crystal's structure or ground state is in some doubt; see the notes after the results.", "structure": {"cell": {"a": 7.244, "b": 10.411, "c": 7.024}, "sites": [["Na", "4a", 0, 0, 0.25], ["Ta", "4b", 0.5, 0, 0.25], ["Ta", "8j", 0.2395, 0.2628, 0], ["O", "8j", 0.0112, 0.8272, 0], ["O", "8j", 0.115, 0.4298, 0], ["O", "16k", 0.1947, 0.358, 0.2968]], "relaxed_in": "r²SCAN", "starting_structure": "a measured one from the Crystallography Open Database"}, "values": {"host_band_gap_eV": 4.23, "stable_charges": [3, 2, -1], "further_charges_may_be_stable": true, "transition_levels": [{"charges": "+3/+2", "above_valence_band_eV": 1.77, "below_conduction_band_eV": 2.46}, {"charges": "+2/-1", "above_valence_band_eV": 1.81, "below_conduction_band_eV": 2.42}], "formation_energy_with_fermi_level_at_valence_band_top_eV": {"+3": -2.89, "+2": -1.11, "+1": 0.72, "0": 2.62, "-1": 4.33}, "formation_energy_with_fermi_level_in_mid_gap_eV": 2.21, "growth_for_these_energies": {"favours_the_defect": "most", "chemical_potentials_from_elements_at_0_K_eV": {"N": -1.03, "O": -3.54}, "in_equilibrium_with": ["the phases into which the crystal would decompose, in its place", "N₂ gas at 1000 K and 1 bar", "solid Ta₂O₅ (structure by analogy)", "solid TaON from the Materials Project"]}, "unpaired_electrons": {"+3": 0, "+2": 1, "-1": 0}, "capture_of_a_carrier": {"charge_before": 0, "captures": "electron", "zero_phonon_line_eV": 2.52, "relaxation_energy_eV": 1.14, "mean_phonon_energy_meV": 51, "huang_rhys_factor": 22.4, "classical_barrier_to_nonradiative_capture_eV": 0.42, "emission_peak_if_radiative_eV": 1.38, "emission_width_at_300_K_eV": 0.65}}, "ground_state": {"method": "r²SCAN", "program": "our DFT code", "energy_above_hull_meV_per_atom": 8, "magnetic_order": "none"}, "notes_on_the_results": {"notes": ["Charges from +3 to −1 were calculated, in a supercell of 96 atoms whose images lie 10.1 Å apart. There, at one mean-value k-point, away from Γ, VASP relaxed 20 defect structures with PBEsol, and then, with r²SCAN, the best at each charge that the defect held. A relaxation stops, often at its first step in the second functional, once it is predicted to gain under 4 meV more in the first or 8 meV in the second, and that gain is counted. One that runs out of steps may have up to 50 meV left. The size correction (after Kumagai and Oba) uses a static permittivity of 22 to 74 by axis. Of three sites it is on the one that is lowest at a charge of −1, by 0.11 and 0.18 eV in PBEsol. Its other charges were started only there, and on another site its levels may differ.", "Aligned by the mean electrostatic potential, HSE06's valence-band top lies 0.71 eV below r²SCAN's, and its conduction-band bottom 0.33 eV above r²SCAN's, whose gap is 3.20 eV with the supercell's settings. These values leave out spin–orbit coupling, which hardly changes the ground state's gap. Unless it is said below, a deep level stays put while those edges move, so its depth changes by that edge's shift.", "The level (+2/−1) takes more than one electron at once (negative U), and there the charge +1 lies 0.02 eV higher and 0 lies 0.11 eV higher.", "At a charge of −1, it has 3 Ta at 1.91 to 2.18 Å and 1 O at 2.28 Å, where O had 3 Ta at 1.96 to 2.33 Å and 1 O at 2.29 Å. At a charge of +2, with one unpaired electron and 61% of the atoms' spin on one N, it has 1 O at 1.38 Å and 2 Ta at 2.05 to 2.20 Å, where O had 3 Ta at 1.96 to 2.33 Å and 1 O at 2.29 Å (of which 1 Ta is now 2.79 Å away and 1 O is now 2.49 Å away), and lies 0.8 Å off the site, and one O atom has moved 0.7 Å towards the defect's site. At a charge of +3, it has 2 O at 1.43 to 1.47 Å and 2 Ta at 2.09 to 2.22 Å, where O had 3 Ta at 1.96 to 2.33 Å and 1 O at 2.29 Å (of which 1 Ta is now 3.38 Å away and 1 O is now 2.82 Å away), and lies 1.3 Å off the site, and 2 O atoms have moved 0.7 to 0.8 Å towards the defect's site.", "These energies put the crystal 6 meV per atom above its competing phases of other formulas, which is within the functional's error, so it is taken as level with them, which narrows the chemical potentials' range or fixes them.", "At a charge of 0 the defect can capture an electron from the conduction-band bottom, which frees 2.52 eV. The atoms then move, by 3.3 amu^½ Å in mass-weighted distance, and give 1.14 eV to phonons, so the emission peaks at 1.38 eV. Of that relaxation, 0.32 eV is the correction for the cell's size, mostly for the ions' polarisation beyond it. The motion and its forces are only those within the cell. By the forces that set off that motion, the phonons' mean energy is 51 meV, and so the Huang–Rhys factor is 22. That makes the band 0.57 eV wide at half its height in the cold, and 0.65 eV at 300 K. The two states' parabolas cross 0.42 eV up, which is the classical barrier to capture without light. Any error in HSE06's gap passes into these energies. This capture is at the level (0/−1), 1.71 eV above the valence-band top and 2.52 eV below the conduction-band bottom. That isn't among the levels above, since the state at a charge of 0 misses being stable by 0.11 eV where it comes nearest. In that state, with one unpaired electron and 64% of the atoms' spin on one N, it has 3 Ta at 2.02 to 2.26 Å and 1 O at 2.30 Å, where O had 3 Ta at 1.96 to 2.33 Å and 1 O at 2.29 Å. Stiff modes rule the phonons' mean energy, so the Huang–Rhys factor is a lower bound. In our tests in GaN, this method's emission peaks were 0.15 to 0.9 eV too low.", "N₂ and O₂ are taken as no richer than at 1000 K and 1 bar, and all else is at 0 K. With the Fermi level less than 0.96 eV above the valence-band top its energy is below zero, so it would form until it had pushed the Fermi level back.", "The remaining notes are on the crystal's structure and ground state.", "The crystal lies 8 meV per atom above another structure of this formula, one built by analogy with a form of LiTa₃O₈, in space group C2/c."]}, "run_times": {"this_property": ["Our DFT code, r²SCAN single point (24 atoms, 48 k-points): 17 s on 4 vCPUs (Intel Xeon Platinum 8488C).", "Our DFT code, HSE06 single point with band energies (24 atoms, 3×3×3 k-mesh, bands at 3 k-points): 69 s on 16 vCPUs (Intel Xeon).", "Our DFT code, r²SCAN single point with band energies (24 atoms, 4×4×4 k-mesh, bands at 4 k-points): 18 s on 4 vCPUs (Intel Xeon).", "Our DFT code, r²SCAN DFPT Γ-point phonons, permittivity and Born charges with their ground state (24 atoms, 48 k-points, further k-points of its own for the field's response): 2.7 min on 4 vCPUs (Intel Xeon 6975P-C).", "pydefect, finite-size charge corrections, 23 runs: 2 to 3 s each on 4 vCPUs (AMD EPYC), summing to 53 s.", "Its runs, timed or not, include those on the perfect crystal, and any on an element, but not those behind its hull of competing phases."]}}